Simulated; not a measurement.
{"formula": "La2O3", "space_group": "P-3m1", "property": "the elastic constants, and the bulk, shear and Young's moduli", "method": {"name": "small strains, starting from the crystal as relaxed in optB86b-vdW", "program": "VASP 6.6.1", "run_in": "optB86b-vdW", "as_run": ["VASP strained the relaxed crystal, in optB86b-vdW."], "by_quantity": ["bulk modulus: optB86b-vdW, Hill's mean"], "in_general": "The cell is strained slightly along each independent direction, its atoms are relaxed, and the elastic constants are read from the stresses, in the ground state's own method and magnetic order. The moduli are Hill's means for a dense polycrystal at 0 K. They say how a perfect crystal gives at first, and nothing of when it yields or breaks. Our DFT code, VASP or ABINIT gives the forces and stresses, and our own scripts fit the constants to them. Outside our DFT code they also relax the atoms, and they correct VASP's stress for its cutoff."}, "notes": ["VASP strained the relaxed crystal, in optB86b-vdW."], "caution": "Some of these results are doubtful; see the notes after them.", "values": {"bulk_modulus_in_GPa": 121, "shear_modulus_in_GPa": 43, "Young's_modulus_in_GPa": 116}, "structure": {"cell": {"a": 3.926, "c": 6.081}, "sites": [["La", "2d", "1/3", "2/3", 0.2453], ["O", "1a", 0, 0, 0], ["O", "2d", "1/3", "2/3", 0.6461]], "relaxed_in": "optB86b-vdW", "starting_structure": "a calculated one from the Materials Project"}, "notes_on_the_results": {"notes": ["Elastic constants in GPa (atoms relaxed under strains of about 1%, x along a and y in the plane of a and b): C₁₁ = 209, C₁₂ = 127, C₁₃ = 84.7, C₃₃ = 131, C₄₄ = 64.5, C₁₄ = 28.6.", "A polycrystal, by Hill's mean: bulk modulus 121 GPa, shear modulus 43.4 GPa, Young's modulus 116 GPa, Poisson's ratio 0.34. The crystal is so anisotropic that the mean is only a rough guide, since Reuss's and Voigt's bounds put the shear modulus between 35.8 and 51.0 GPa."]}, "run_times": {"this_calculation": ["The learned potential PET-OMat, finite-difference Hessian to precondition DFT's relaxation, 4 runs (5 atoms): 14 s each on 4 vCPUs (AMD EPYC), summing to 56 s.", "VASP, optB86b-vdW relaxation in a fixed cell for the elastic constants, 4 runs (5 atoms, 288 k-points): from 2.2 min (2 steps) to 3.1 min (3 steps) on 16 vCPUs (AMD EPYC), summing to 11 min.", "Together these used 3.1 vCPU-hours."]}}